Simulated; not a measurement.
{"formula": "LaNiP", "space_group": "P6_3/mmc", "property": "relaxed structure and formation energy", "method": {"name": "r²SCAN", "program": "dft", "known_error": "On compounds other than oxides and halides in our tests, it missed measured formation enthalpies by 0.06 eV per atom and volumes by 1.6% on average. Its competing phases and elements may have used any of our builds. Put on one zero, their energies agreed within 0.13 meV per atom in nine of ten, but about one magnetic run in fifty ended in another state."}, "notes": ["A learned potential took the relaxation's first steps, and DFT finished it. No distortion of lower symmetry was looked for, except any that an order of spins or orbitals brings, so the crystal may be unstable against one.", "The hull is built from a list of measured and predicted phases of these elements, in the same method. Most of those were relaxed by a learned potential and then loosely by DFT, which in a few left the potential's cell as it was.", "In our tests the cohesive energies of 22 transition metals missed by 0.4 eV per atom on average, and a compound carries its elements' errors in proportion.", "The states at the Fermi level are averaged over about 0.1 eV.", "A label such as La1 counts that element's sites, in the structure's order.", "The formation energy is relative to double hcp La, ferromagnetic fcc Ni and black P (measured enthalpies usually start from red P or else from white P, which lies higher).", "The relaxed crystal is itself among the listed phases, one from the Materials Project."], "values": {"formation_energy_eV_per_atom": -1.265, "energy_above_hull_meV_per_atom": 11, "cohesive_energy_eV_per_atom": 5.26, "band_gap_eV": 0.0, "states_at_fermi_level_per_eV_per_atom": 0.5, "unenhanced_sommerfeld_coefficient_mJ_per_K2_per_mol_of_atoms": 1.18, "density_g_per_cm3": 6.6, "volume_Å3_per_atom": 19.16, "magnetic_order": "none", "dimensions_of_bonding": 3, "is_polar": false, "nearest_neighbours_Å": {"Ni–P": 2.32, "La–Ni": 3.09, "La–P": 3.1}, "neighbours": {"La1": "6 Ni at 3.09 Å, 6 P at 3.11 Å and 8 La (6 at 4.01 and 2 at 4.12 Å) [LaP₆ octahedron, angles 81 to 99°]", "La2": "6 P at 3.10 Å, 6 Ni at 3.12 Å and 8 La (6 at 4.01 and 2 at 4.12 Å) [LaP₆ trigonal prism]", "Ni": "3 P at 2.32 Å and 6 La (3 at 3.09 and 3 at 3.12 Å) [NiP₃ trigonal plane]", "P": "3 Ni at 2.32 Å and 6 La (3 at 3.10 and 3 at 3.11 Å) [PNi₃La₆ tricapped trigonal prism]"}, "lowest_mixture_of_other_formulas": [{"formula": "La2NiP2", "space_group": "P6_3/mmc", "share_of_atoms": 0.833, "formation_energy_eV_per_atom": -1.465, "structure_is_from": "Alexandria"}, {"formula": "Ni", "share_of_atoms": 0.167}], "energy_above_that_mixture_meV_per_atom": -45}, "structure": {"cell": {"a": 4.014, "c": 16.477}, "sites": [["La", "2a", 0, 0, 0], ["La", "2b", 0, 0, 0.25], ["Ni", "4f", "1/3", "2/3", 0.1236], ["P", "4f", "1/3", "2/3", 0.6255]], "relaxed_in": "r²SCAN", "before_relaxation": {"source": "a calculated one from the Materials Project", "space_group": "P6_3/mmc", "cell": {"a": 4.012, "c": 16.459}, "sites": [["La", "2a", 0, 0, 0], ["La", "2b", 0, 0, 0.25], ["Ni", "4f", "1/3", "2/3", 0.1237], ["P", "4f", "1/3", "2/3", 0.6255]]}}, "notes_on_the_results": {"notes": ["Through its 6 P, each La shares faces with 2 La, edges with 6 La and 6 Ni, and corners with 12 La (La–P–La 136°) and 6 Ni. Through its 3 P, Ni shares edges with 6 La, and corners with 6 La and 6 Ni (Ni–P–Ni 120°).", "The crystal lies 11 meV per atom above another structure of this formula, in space group P6_3/mmc too but with its atoms arranged differently. That structure has a formation energy of −1.277 eV per atom and 19.2 Å³ per atom, and is listed with 6 atoms in its primitive cell. On its own mesh of k-points, that structure's gap is zero in r²SCAN.", "No lower state came from starting with parallel or opposed spins."]}, "run_times": {"relaxation_and_ground_state": ["r²SCAN single point, 10 runs (12 atoms): from 9 s (300 k-points, light settings) to 36 s (72 k-points, spin-polarised) on 4 vCPUs, summing to 3.4 min.", "r²SCAN single point, 2 runs (24 atoms, 150 k-points, spin-polarised, light settings): 18 to 20 s each on 16 vCPUs (AMD EPYC).", "r²SCAN relaxation (12 atoms, 243 k-points, 6 steps): 11 s on 16 vCPUs (AMD EPYC).", "r²SCAN single point with band energies (12 atoms, 300 k-points, bands at 96 k-points): 13 s on 16 vCPUs (AMD EPYC).", "Together these used 30 vCPU-minutes."]}}